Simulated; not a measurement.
{"formula": "CaLaPd2", "space_group": "P4/mmm", "property": "Bader charges", "method": {"name": "r²SCAN, with Bader's analysis of the density", "program": "our DFT code", "known_error": "In our tests on over 100 crystals, our DFT code's and VASP's mean charges of an element differed by 0.01 e in the median, and by about 0.3 e at most, in perchlorates, where our DFT code's match a calculation with all the electrons."}, "notes": ["A Bader charge is not an oxidation state: in a salt it's usually smaller, and in an alloy it also counts how the atoms share the space.", "Our own script averages the atoms' charges, and gives any maximum of the density on a bond between two like atoms of a non-metal or metalloid to those atoms.", "Electrons between the atoms, as in an electride, count as an atom's unless the density has a maximum there.", "The remaining notes are on the crystal's structure and ground state.", "The crystal lies 47 meV per atom above another structure of this formula, one from Alexandria in space group Amm2."], "structure": {"cell": {"a": 3.607, "c": 7.152}, "sites": [["Ca", "1a", 0, 0, 0], ["La", "1b", 0, 0, 0.5], ["Pd", "2h", 0.5, 0.5, 0.254]], "relaxed_in": "r²SCAN", "starting_structure": "a calculated one from the Alexandria database"}, "values": {"mean_charges_e": {"Ca": 1.35, "La": 1.38, "Pd": -1.37}, "mean_basin_volumes_Å3": {"Ca": 14.2, "La": 21.5, "Pd": 28.7}}, "ground_state": {"method": "r²SCAN", "program": "our DFT code", "energy_above_hull_meV_per_atom": 47, "magnetic_order": "none"}, "run_times": {"this_property": ["Our DFT code, r²SCAN single point with Bader charges (4 atoms, 2,250 k-points): 15 s on 4 vCPUs (AMD EPYC)."]}}